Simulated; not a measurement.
{"formula": "Mg2SnGeP4", "space_group": "I-4", "property": "point defect", "of": {"defect": "O on P's site"}, "method": {"name": "r²SCAN supercell at one k-point, searched from several starting structures in PBEsol, corrected for its size, and set against HSE06's band edges", "program": "VASP 6.6.1, with our DFT code for the band edges and the permittivity, and pydefect 0.10.1 for the correction", "known_error": "Twenty donors' levels were 0.15 eV from measured ones on average, but the seven deeper than 0.1 eV were 0.4 off and the worst 1.4; formation energies were 0.5 eV off for Schottky and Frenkel pairs, nearly all in halides, and a like calculation of neutral oxygen vacancies was 0.8 eV off."}, "notes": ["Charges from +1 to −1 were calculated, in a supercell of 48 atoms whose images lie 10.8 Å apart. There, at one mean-value k-point, away from Γ, VASP relaxed twelve defect structures with PBEsol, and then, with r²SCAN, the best at each charge that the defect held. A relaxation stops, often at its first step in the second functional, once it is predicted to gain under 4 meV more in the first or 8 meV in the second, and that gain is counted. One that runs out of steps may have up to 50 meV left. The size correction (after Kumagai and Oba) uses a static permittivity of 10.5 to 11.1 by axis.", "O₂ is taken as no richer than at 1000 K and 1 bar, and all else is at 0 K.", "Only the nearest neighbours are listed, so longer bonds may be left out.", "The remaining notes are on the crystal's structure and ground state.", "The gap in r²SCAN is typically 20 to 30% too narrow, by our tests."], "structure": {"cell": {"a": 5.827, "c": 11.085}, "sites": [["Mg", "2a", 0, 0, 0], ["Mg", "2c", 0, 0.5, 0.25], ["Sn", "2b", 0, 0, 0.5], ["Ge", "2d", 0, 0.5, 0.75], ["P", "8g", 0.2329, 0.2652, 0.6309]], "relaxed_in": "r²SCAN", "starting_structure": "a calculated one from the Open Quantum Materials Database"}, "values": {"host_band_gap_eV": 2.27, "stable_charges": [1, 0, -1], "transition_levels": [{"charges": "+1/0", "above_valence_band_eV": 0.75, "below_conduction_band_eV": 1.53}, {"charges": "0/-1", "above_valence_band_eV": 1.17, "below_conduction_band_eV": 1.11}], "formation_energy_with_fermi_level_at_valence_band_top_eV": {"+1": 1.99, "0": 2.74, "-1": 3.91}, "formation_energy_with_fermi_level_in_mid_gap_eV": 2.74, "growth_for_these_energies": {"favours_the_defect": "most", "chemical_potentials_from_elements_at_0_K_eV": {"O": -4.7, "P": -0.19}, "in_equilibrium_with": ["the phases into which the crystal would decompose, in its place", "solid Mg₃P₂ from the Materials Project", "solid MgP₄ from the Materials Project", "solid MgO from the Materials Project"]}, "unpaired_electrons": {"+1": 0, "0": 1, "-1": 0}, "capture_of_a_carrier": {"charge_before": -1, "captures": "hole", "zero_phonon_line_eV": 1.17, "relaxation_energy_eV": 0.39, "mean_phonon_energy_meV": 29, "huang_rhys_factor": 13.4, "classical_barrier_to_nonradiative_capture_eV": 0.4, "emission_peak_if_radiative_eV": 0.78, "emission_width_at_300_K_eV": 0.35}}, "ground_state": {"method": "r²SCAN", "program": "our DFT code", "energy_above_hull_meV_per_atom": 7, "magnetic_order": "none"}, "notes_on_the_results": {"notes": ["Aligned by the mean electrostatic potential, HSE06's valence-band top lies 0.28 eV below r²SCAN's, and its conduction-band bottom 0.11 eV above r²SCAN's, whose gap is 1.89 eV with the supercell's settings. These values leave out spin–orbit coupling, which hardly changes the ground state's gap. Unless it is said below, a deep level stays put while those edges move, so its depth changes by that edge's shift.", "At a charge of +1, it has 1 Ge at 1.95 Å and 2 Mg at 2.10 to 2.13 Å, where P had 1 Ge at 2.34 Å, 1 Sn at 2.52 Å and 2 Mg at 2.53 to 2.56 Å (of which 1 Sn is now 2.85 Å away). At a charge of 0, with one unpaired electron and 45% of the atoms' spin on one Sn, it has 1 Ge at 1.88 Å and 2 Mg at 2.05 Å, where P had 1 Ge at 2.34 Å, 1 Sn at 2.52 Å and 2 Mg at 2.53 to 2.56 Å (of which 1 Sn is now 3.15 Å away), and lies 0.6 Å off the site. At a charge of −1, it has 1 Ge at 1.85 Å and 2 Mg at 2.02 Å, where P had 1 Ge at 2.34 Å, 1 Sn at 2.52 Å and 2 Mg at 2.53 to 2.56 Å (of which 1 Sn is now 3.15 Å away), and lies 0.8 Å off the site.", "These energies put the crystal 7 meV per atom above its competing phases of other formulas, which is within the functional's error, so it is taken as level with them, which narrows the chemical potentials' range or fixes them.", "At a charge of −1 the defect can capture a hole from the valence-band top, which frees 1.17 eV. The atoms then move, by 3.6 amu^½ Å in mass-weighted distance, and give 0.39 eV to phonons, so the emission peaks at 0.78 eV. Of that relaxation, 0.05 eV is the correction for the cell's size, mostly for the ions' polarisation beyond it. The motion and its forces are only those within the cell. By the forces that set off that motion, the phonons' mean energy is 29 meV, and so the Huang–Rhys factor is 13. That makes the band 0.25 eV wide at half its height in the cold, and 0.35 eV at 300 K. The two states' parabolas cross 0.40 eV up, which is the classical barrier to capture without light. Any error in HSE06's gap passes into these energies. Stiff modes rule the phonons' mean energy, so the Huang–Rhys factor is a lower bound. In our tests in GaN, this method's emission peaks were 0.15 to 0.9 eV too low."]}, "run_times": {"this_property": ["Our DFT code, r²SCAN single point (8 atoms, 4×4×4 k-mesh): 5 s on 4 vCPUs (Intel Xeon 6975P-C).", "Our DFT code, HSE06 single point with band energies (8 atoms, 4×4×4 k-mesh, bands at 2 k-points): 51 s on 16 vCPUs (AMD EPYC).", "Our DFT code, r²SCAN single point with band energies (8 atoms, 5×5×5 k-mesh, bands at 4 k-points): 8 s on 4 vCPUs (AMD EPYC).", "Our DFT code, r²SCAN DFPT Γ-point phonons, permittivity and Born charges with their ground state (8 atoms, 75 k-points, 7×7×7 k-mesh for the density and further k-points of its own for the field's response): 69 s on 4 vCPUs (AMD EPYC 9R45).", "pydefect, finite-size charge corrections, 11 runs: 2 to 3 s each on 4 vCPUs, summing to 23 s.", "Its runs, timed or not, include those on the perfect crystal, and any on an element, but not those behind its hull of competing phases."]}}